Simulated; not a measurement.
{"material": "amorphous SiO₂/largely crystalline HfO₂ with an oxide layer of 50% Ca and 50% Sm", "family": "dipole layers between amorphous silica and largely crystalline hafnia", "design": {"dopant": "Sm", "codopant": "Ca", "share": 50}, "added_cations_1e14_per_cm2": {"Ca": 3.63, "Sm": 3.63}, "method": "Learned potentials made this structure. NEP89 quenched the two films, and PET-MAD relaxed them, and then, with every mass set to 25 u, melted the middle of the stack at 5000 K, held it at 3200 K for 4.5 ps, cooled it to 1400 K in 9 ps and then to 100 K, and relaxed it. r²SCAN in our DFT code at 500 eV (PAW, Γ point, dipole correction) then relaxed it for up to 12 steps, towards 0.12 eV/Å. Atoms tagged 0 stayed where the potentials put them, and those tagged 2 moved as one body. The undoped stacks' and crystalline oxides' values were calculated beforehand in our DFT code, with the same PAW files. A threshold shift is the vacuum step of a blank, which is the same stack with a layer of HfO₂, less this stack's. The learned potential is poor for open 4f shells, so it melted Y in place of Sm, and only the DFT relaxation tells the two apart. There Sm is trivalent, with its 4f electrons held in the core, so their levels are left out of the gap.", "check_against_measurements": "This method missed its check: for six elements, differences between mean shifts were 0.32 V off, where 0.25 was allowed and predicting no change gives 0.44. That supports a large change's direction, and not its size. The other quantities are unchecked. No measured shift was compared for Ca. No measured shift was compared for Sm.", "limits": "There is no silicon channel, gate metal or fixed charge, and the layer was put at the interface by hand. The potentials have no explicit long-range electrostatics. PET-MAD's energies favour large dipoles more than r²SCAN's do, so it probably exaggerates differences between layers. The slab's free faces can set its gap. The melt's height is fixed by an assumed volume for each oxide, which the added thickness mostly repeats.", "note": "This is one small glass. Its step scatters from glass to glass by 0.6 to 1.2 V, depending on the layer, so only the mean of many is a prediction. A state's shares are as our DFT code divides it among the atoms, and another division would give other shares.", "caution": "Some of these results are doubtful; see the notes after them.", "zero_of_the_shifts": "The blank only adds HfO₂ to HfO₂, which should shift nothing, yet its vacuum step lies 0.26 ± 0.05 V from that of the stack with no layer, for an unknown cause. So the zero of these shifts is unsure by about that much, and those from the blank were mostly more negative than the measured ones.", "threshold_shift_of_all_cells_V": {"mean": -0.645, "standard_error": 0.078, "cells": 128, "mean_from_the_stack_with_no_layer": -0.38}, "r2SCAN": {"vacuum_step_hafnia_less_silica_eV": -1.09, "slab_gap_eV": 3.5, "highest_filled_state_shares": {"O": 0.94, "Si": 0.02, "Hf": 0.0, "Sm": 0.03, "Ca": 0.01}, "lowest_empty_state_shares": {"O": 0.38, "Si": 0.0, "Hf": 0.62, "Sm": 0.0, "Ca": 0.0}, "threshold_shift_V": -0.585, "largest_force_left_eV_per_angstrom": 1.024, "dopants": {"Ca": {"effective_coordination_number": 4.95, "oxygen_bond_angstrom": 2.342, "share_of_its_oxygens_on_Si": 0.61, "share_of_its_oxygens_on_Hf": 0.39}, "Sm": {"effective_coordination_number": 5.58, "oxygen_bond_angstrom": 2.337, "share_of_its_oxygens_on_Si": 0.7, "share_of_its_oxygens_on_Hf": 0.3}}, "Si_O_Si_bridges": 40, "oxygens_on_one_Si": 16, "O_O_bonds": 0}, "structure_from_the_learned_potentials": {"cell_angstrom": [10.5, 10.5, 29.0], "elements": "O O O Si O O O Si Si Si O O O O Si O O O O O O O O O O Si Si O O O Si Si O Si O O Si O O O Si Si Si O Si O O Si O O O O O O O O Si O Si O O Si Si O Si O Si Si O Si O O O Hf O O Hf O O Hf O O O Hf O O Hf Hf Hf O O Hf Hf O O O Hf Hf O O O O O O O Hf O Hf Hf Hf O O O O O O O Hf O O Hf O O Hf O Hf O O O Hf Hf O Hf O O O O O O O O Hf Hf O O O Sm O Sm Sm O O Ca Ca O O Ca O Ca O Sm O", "tags": "100111011010110110000010100110101110001000001010011100100010110000110111221221111112122221112211212222122111121212221111221121111111212112222121111111111111111111", "positions_angstrom": [[5.991, 7.448, 10.948], [8.244, 7.063, 5.204], [1.873, 1.411, 7.023], [10.425, 3.988, 15.958], [0.38, 6.987, 12.607], [2.335, 6.37, 10.23], [1.326, 9.439, 7.292], [7.322, 6.454, 10.912], [9.731, 2.62, 9.642], [7.905, 9.722, 8.499], [4.832, 3.01, 13.448], [9.821, 8.393, 6.482], [8.71, 7.271, 10.972], [2.656, 1.163, 11.317], [4.308, 3.884, 6.412], [2.117, 9.122, 12.041], [4.692, 3.613, 10.75], [9.495, 9.501, 8.829], [7.973, 9.884, 5.288], [5.726, 4.216, 5.689], [7.394, 2.097, 5.556], [3.8, 10.243, 7.517], [8.509, 1.794, 10.286], [7.485, 3.846, 7.605], [7.307, 5.706, 9.446], [7.238, 3.66, 5.992], [0.405, 1.994, 6.772], [6.836, 9.214, 12.496], [9.5, 0.237, 12.157], [1.698, 5.361, 7.759], [1.306, 1.055, 16.306], [2.68, 9.256, 8.14], [2.326, 3.548, 9.768], [2.974, 10.081, 11.076], [0.365, 2.5, 10.819], [7.784, 0.582, 7.618], [1.443, 4.853, 6.228], [3.001, 4.612, 5.718], [2.467, 3.508, 12.313], [8.394, 4.509, 5.214], [8.338, 4.94, 8.463], [3.43, 1.327, 7.413], [1.965, 6.646, 8.698], [0.536, 7.417, 8.755], [6.083, 9.083, 11.042], [4.382, 4.26, 8.016], [9.39, 4.225, 9.518], [0.031, 8.687, 7.885], [7.431, 8.528, 7.461], [2.314, 9.761, 9.62], [4.577, 9.705, 11.039], [0.02, 10.497, 16.435], [0.649, 3.451, 6.136], [0.347, 5.81, 5.425], [6.994, 9.687, 9.83], [4.195, 2.248, 6.325], [9.213, 5.822, 5.74], [9.158, 5.789, 7.367], [4.105, 3.89, 12.293], [9.852, 1.128, 5.892], [3.518, 7.261, 14.439], [1.955, 2.608, 11.053], [8.248, 0.815, 6.064], [3.086, 7.684, 8.079], [8.273, 8.459, 6.045], [10.147, 2.132, 8.168], [8.618, 1.578, 11.954], [3.893, 3.447, 9.344], [3.798, 1.894, 8.885], [6.798, 0.011, 13.575], [8.867, 3.066, 12.578], [7.288, 5.499, 12.25], [9.215, 1.085, 21.52], [5.292, 9.921, 22.221], [1.392, 9.923, 19.955], [4.018, 2.779, 23.419], [5.491, 6.242, 21.909], [4.613, 7.685, 17.559], [9.522, 7.97, 21.081], [3.551, 4.307, 19.33], [0.558, 2.471, 16.25], [1.006, 4.918, 15.266], [9.878, 7.774, 18.078], [2.911, 7.804, 23.165], [9.98, 5.615, 19.862], [1.123, 4.455, 21.726], [5.385, 2.709, 21.878], [7.845, 1.042, 23.057], [0.454, 6.451, 21.708], [5.224, 10.498, 13.932], [9.046, 3.537, 15.196], [4.388, 1.477, 15.031], [2.671, 4.458, 23.028], [3.472, 9.759, 23.614], [8.96, 3.722, 21.208], [7.217, 6.988, 20.902], [0.053, 2.653, 21.985], [7.84, 0.982, 19.636], [6.09, 8.19, 22.71], [6.94, 6.029, 23.406], [3.877, 4.362, 21.383], [6.406, 4.427, 21.502], [1.976, 0.657, 17.758], [8.805, 9.563, 23.019], [1.217, 8.4, 22.256], [0.641, 6.174, 18.375], [2.363, 5.152, 17.997], [0.47, 9.504, 18.2], [8.581, 4.043, 19.021], [8.066, 7.664, 22.58], [9.371, 9.911, 19.484], [9.214, 2.712, 23.538], [1.915, 8.089, 17.805], [1.54, 2.788, 23.591], [1.642, 6.213, 23.47], [1.195, 0.796, 22.05], [4.318, 2.356, 19.132], [8.174, 7.849, 19.302], [7.656, 5.92, 18.598], [9.224, 2.073, 18.672], [10.302, 9.892, 21.457], [3.945, 7.832, 21.507], [6.856, 9.502, 19.81], [2.769, 1.024, 19.61], [6.229, 0.099, 23.796], [6.185, 6.204, 17.28], [6.294, 5.671, 15.37], [4.681, 0.052, 16.577], [6.87, 2.763, 19.625], [3.41, 7.736, 19.357], [5.762, 2.723, 17.548], [5.033, 4.637, 17.898], [7.977, 4.355, 22.904], [7.093, 8.155, 17.543], [6.508, 0.98, 21.492], [1.756, 6.759, 20.081], [4.154, 9.67, 19.377], [6.739, 2.794, 23.387], [9.37, 6.088, 22.916], [3.895, 0.982, 21.543], [4.096, 6.07, 23.428], [5.69, 9.563, 17.983], [2.77, 1.178, 23.189], [1.892, 2.677, 20.041], [6.376, 2.196, 15.515], [10.069, 4.612, 17.465], [10.222, 8.75, 11.57], [7.835, 10.46, 14.786], [7.125, 3.707, 13.984], [8.5, 1.496, 16.254], [4.222, 5.435, 12.65], [6.932, 0.78, 17.816], [3.187, 8.868, 15.856], [3.176, 5.017, 15.77], [7.484, 3.649, 17.324], [7.109, 1.323, 12.611], [9.737, 5.165, 11.999], [2.396, 0.726, 15.166], [5.637, 6.933, 13.625], [4.561, 6.156, 19.815], [2.489, 6.914, 12.433], [3.997, 2.901, 16.355]]}, "structure_after_r2SCAN": {"cell_angstrom": [10.5, 10.5, 29.0], "elements": "O O O Si O O O Si Si Si O O O O Si O O O O O O O O O O Si Si O O O Si Si O Si O O Si O O O Si Si Si O Si O O Si O O O O O O O O Si O Si O O Si Si O Si O Si Si O Si O O O Hf O O Hf O O Hf O O O Hf O O Hf Hf Hf O O Hf Hf O O O Hf Hf O O O O O O O Hf O Hf Hf Hf O O O O O O O Hf O O Hf O O Hf O Hf O O O Hf Hf O Hf O O O O O O O O Hf Hf O O O Sm O Sm Sm O O Ca Ca O O Ca O Ca O Sm O", "tags": "100111011010110110000010100110101110001000001010011100100010110000110111221221111112122221112211212222122111121212221111221121111111212112222121111111111111111111", "positions_angstrom": [[5.9, 7.456, 10.792], [8.244, 7.063, 5.204], [1.873, 1.411, 7.023], [10.887, 4.613, 15.206], [0.15, 6.952, 12.336], [2.312, 6.353, 10.227], [1.326, 9.439, 7.292], [7.307, 6.552, 10.749], [9.771, 2.691, 9.636], [7.905, 9.722, 8.499], [5.023, 3.17, 13.226], [9.821, 8.393, 6.482], [8.52, 7.58, 10.584], [2.557, 1.192, 11.267], [4.308, 3.884, 6.412], [2.088, 9.163, 12.063], [4.722, 3.707, 10.648], [9.495, 9.501, 8.829], [7.973, 9.884, 5.288], [5.726, 4.216, 5.689], [7.394, 2.097, 5.556], [3.8, 10.243, 7.517], [8.485, 1.985, 10.272], [7.485, 3.846, 7.605], [7.259, 5.664, 9.389], [7.238, 3.66, 5.992], [0.405, 1.994, 6.772], [6.655, 9.086, 12.43], [9.418, 0.188, 11.932], [1.698, 5.361, 7.759], [1.517, 1.561, 15.659], [2.68, 9.256, 8.14], [2.316, 3.546, 9.724], [2.914, 10.105, 11.07], [0.341, 2.697, 10.901], [7.784, 0.582, 7.618], [1.443, 4.853, 6.228], [3.001, 4.612, 5.718], [2.572, 3.59, 12.255], [8.394, 4.509, 5.214], [8.338, 4.94, 8.463], [3.43, 1.327, 7.413], [1.965, 6.646, 8.698], [0.536, 7.417, 8.755], [5.989, 9.09, 10.916], [4.382, 4.26, 8.016], [9.442, 4.288, 9.486], [0.031, 8.687, 7.885], [7.431, 8.528, 7.461], [2.249, 9.748, 9.616], [4.508, 9.752, 10.976], [0.326, 10.912, 15.784], [0.649, 3.451, 6.136], [0.347, 5.81, 5.425], [6.927, 9.745, 9.768], [4.195, 2.248, 6.325], [9.213, 5.822, 5.74], [9.158, 5.789, 7.367], [4.198, 4.016, 12.174], [9.852, 1.128, 5.892], [3.699, 7.53, 14.213], [1.957, 2.676, 11.056], [8.248, 0.815, 6.064], [3.086, 7.684, 8.079], [8.273, 8.459, 6.045], [10.147, 2.132, 8.168], [8.478, 1.484, 11.87], [3.883, 3.45, 9.311], [3.798, 1.894, 8.885], [6.75, -0.017, 13.35], [8.776, 2.711, 12.945], [7.432, 5.666, 12.129], [9.623, 1.552, 20.863], [5.7, 10.389, 21.564], [1.981, 10.31, 19.281], [4.426, 3.246, 22.762], [5.899, 6.709, 21.251], [4.929, 8.43, 17.008], [9.938, 8.444, 20.429], [3.91, 4.628, 18.723], [0.678, 2.927, 15.397], [1.643, 5.284, 14.455], [10.309, 8.259, 17.392], [3.319, 8.272, 22.508], [10.333, 6.181, 19.141], [1.531, 4.922, 21.068], [5.793, 3.176, 21.221], [8.253, 1.509, 22.399], [0.862, 6.918, 21.051], [5.263, 10.595, 14.001], [9.522, 4.708, 14.329], [4.628, 1.898, 14.742], [3.079, 4.925, 22.371], [3.88, 10.227, 22.956], [9.404, 4.211, 20.539], [7.642, 7.381, 20.257], [0.461, 3.12, 21.328], [8.407, 1.458, 19.016], [6.498, 8.658, 22.053], [7.348, 6.497, 22.749], [4.285, 4.829, 20.726], [6.814, 4.895, 20.844], [2.169, 1.259, 17.137], [9.213, 10.03, 22.362], [1.625, 8.867, 21.598], [1.132, 6.692, 17.717], [2.838, 5.642, 17.377], [0.89, 10.0, 17.579], [9.085, 4.462, 18.266], [8.474, 8.131, 21.923], [9.916, 10.43, 18.874], [9.622, 3.179, 22.881], [2.307, 8.565, 17.207], [1.948, 3.255, 22.933], [2.05, 6.681, 22.812], [1.603, 1.263, 21.393], [4.977, 2.761, 18.83], [8.677, 8.102, 18.657], [8.02, 6.255, 17.913], [9.823, 2.557, 18.109], [10.71, 10.359, 20.8], [4.353, 8.299, 20.85], [7.419, 9.948, 19.276], [3.372, 1.422, 18.814], [6.637, 0.566, 23.139], [6.251, 6.738, 17.095], [6.076, 6.142, 15.177], [4.946, 0.902, 16.644], [7.465, 3.23, 18.898], [3.76, 8.332, 18.789], [6.222, 2.993, 17.104], [5.579, 4.869, 17.558], [8.385, 4.823, 22.246], [7.439, 8.531, 17.092], [6.916, 1.448, 20.835], [2.191, 7.181, 19.462], [4.722, 10.16, 19.038], [7.147, 3.262, 22.729], [9.778, 6.555, 22.259], [4.303, 1.45, 20.885], [4.504, 6.537, 22.77], [6.196, 10.047, 17.574], [3.178, 1.646, 22.532], [2.508, 3.135, 19.261], [6.606, 2.412, 15.077], [10.602, 5.15, 16.74], [10.249, 8.77, 11.213], [7.914, 10.525, 14.43], [7.294, 4.354, 14.096], [8.843, 1.778, 15.362], [4.302, 5.533, 12.566], [7.533, 1.122, 17.218], [3.499, 9.317, 15.31], [3.733, 5.435, 15.273], [8.008, 3.867, 16.459], [6.911, 1.079, 12.152], [9.786, 4.958, 11.999], [2.667, 1.21, 14.609], [5.661, 7.217, 13.232], [5.048, 6.768, 19.011], [2.33, 6.86, 12.535], [4.302, 3.34, 16.048]]}, "notes_on_the_results": {"known_limit": "Where our DFT code holds a lanthanide's 4f shell in the core, it uses pslibrary's PAW files with an added f projector. That projector was set by agreement with VASP, so a repeat in VASP isn't wholly independent. "}, "run_times": ["melt and quench of 2 cells with the learned potential PET-MAD, 64 runs (162 atoms): 2,143 to 5,808 s each on 4 vCPUs (AMD EPYC, Intel Xeon).", "r²SCAN relaxation in our DFT code, 128 runs (162 atoms): 126 to 911 s each on 16 vCPUs (AMD EPYC, Intel Xeon).", "HSE06 single point in our DFT code, 4 runs (162 atoms): 661 to 1,191 s each on 16 vCPUs (AMD EPYC, Intel Xeon)."]}